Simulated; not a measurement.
{"formula": "RbK3Cu2P2", "space_group": "Pm", "property": "relaxed structure and formation energy", "method": {"name": "r²SCAN+rVV10", "program": "dft"}, "notes": ["A learned potential took the relaxation's first steps, and DFT finished it. No distortion of lower symmetry was looked for, except any that an order of spins or orbitals brings, so the crystal may be unstable against one.", "The hull is built from a list of measured and predicted phases of these elements, in the same method. Most of those were relaxed by a learned potential and then loosely by DFT, which in a few left the potential's cell as it was.", "In our tests the cohesive energies of 22 transition metals missed by 0.4 eV per atom on average, and a compound carries its elements' errors in proportion.", "A label such as K1 counts that element's sites, in the structure's order.", "The formation energy is relative to bcc Rb, bcc K, fcc Cu and black P (measured enthalpies usually start from red P or else from white P, which lies higher).", "Our list of phases has no other structure of this formula, so none was compared.", "The gap in r²SCAN+rVV10 is typically 20 to 30% too narrow, by our tests."], "structure": {"cell": {"a": 6.032, "b": 5.714, "c": 6.351, "beta": 106.67}, "sites": [["Rb", "1a", 0, 0, 0], ["K", "1a", 0.3456, 0, 0.6722], ["K", "1b", 0.0764, 0.5, 0.3662], ["K", "1b", 0.7354, 0.5, 0.6958], ["Cu", "2c", 0.5428, 0.251, 0.1863], ["P", "1a", 0.7605, 0, 0.4259], ["P", "1b", 0.3216, 0.5, 0.9476]], "relaxed_in": "r²SCAN+rVV10", "before_relaxation": {"source": "a calculated one from the Open Quantum Materials Database", "space_group": "Pm", "cell": {"a": 6.178, "b": 5.811, "c": 6.234, "beta": 106.45}, "sites": [["Rb", "1a", 0, 0, 0], ["K", "1a", 0.3445, 0, 0.6641], ["K", "1b", 0.0545, 0.5, 0.3748], ["K", "1b", 0.7135, 0.5, 0.7088], ["Cu", "2c", 0.5324, 0.251, 0.1884], ["P", "1a", 0.7544, 0, 0.4268], ["P", "1b", 0.3039, 0.5, 0.954]]}}, "values": {"formation_energy_eV_per_atom": -0.419, "energy_above_hull_meV_per_atom": 3, "cohesive_energy_eV_per_atom": 2.79, "band_gap_eV": 1.28, "gap_is_direct": false, "least_direct_gap_eV": 1.3, "density_g_per_cm3": 3.1, "volume_Å3_per_atom": 26.21, "magnetic_order": "none", "dimensions_of_bonding": 3, "is_polar": true, "nearest_neighbours_Å": {"Cu–P": 2.22, "K–P": 3.31, "K–K": 3.33, "Rb–K": 3.34}, "neighbours": {"Rb": "7 K at 3.34 to 4.18 Å, 4 P (1 at 3.41 and 3 at 3.52 Å) and 4 Cu (2 at 3.46 and 2 at 3.60 Å)", "K1": "4 P (1 at 3.31, 2 at 3.37 and 1 at 3.43 Å), 3 Rb (1 at 3.34, 1 at 3.90 and 1 at 4.18 Å), 4 Cu (2 at 3.45 and 2 at 3.89 Å) and 4 K (2 at 3.57 and 2 at 3.68 Å)", "K2": "5 K at 3.33 to 4.16 Å, 4 P (1 at 3.39, 2 at 3.51 and 1 at 3.56 Å), 4 Cu (2 at 3.40 and 2 at 3.62 Å) and 2 Rb at 3.63 Å", "K3": "4 P (1 at 3.33, 2 at 3.36 and 1 at 3.44 Å), 5 K at 3.33 to 4.16 Å, 4 Cu (2 at 3.42 and 2 at 3.89 Å) and 2 Rb at 3.56 Å", "Cu": "2 P at 2.22 and 2.23 Å (179° apart), 2 Cu at 2.85 and 2.87 Å, 4 K at 3.40 to 3.62 Å and 2 Rb at 3.46 and 3.60 Å", "P1 and P2": "2 Cu at 2.22 to 2.23 Å (80° apart), 6 K at 3.31 to 3.56 Å and 2 Rb at 3.41 to 3.52 Å"}, "lowest_mixture_of_other_formulas": [{"formula": "K2CuP", "space_group": "Cmcm", "share_of_atoms": 0.75, "formation_energy_eV_per_atom": -0.432, "structure_is_from": "the Materials Project"}, {"formula": "Rb2CuP", "space_group": "Cmcm", "share_of_atoms": 0.25, "formation_energy_eV_per_atom": -0.396, "structure_is_by_analogy": true}], "energy_above_that_mixture_meV_per_atom": 3}, "notes_on_the_results": {"notes": ["The relaxed crystal is itself among the listed phases, one from OQMD.", "No moments survive from a start with parallel spins.", "The band gap is indirect, from the zone-boundary point k = (0.5, 0, −0.5) to Γ. The least direct gap lies at Γ. Here k is in the reciprocal axes of the conventional cell."], "on_the_method": {"known_error": "On compounds with a large volume per atom in our tests, it missed measured formation enthalpies by 0.06 eV per atom and volumes by 1.7% on average. Its competing phases and elements may have used any of our builds. Put on one zero, their energies agreed within 0.13 meV per atom in nine of ten, but about one magnetic run in fifty ended in another state."}}, "run_times": {"relaxation_and_ground_state": ["The learned potential PET-MAD, first guess at the structure, which DFT may not use (8 atoms): 12 s on 4 vCPUs (AMD EPYC).", "r²SCAN+rVV10 single point, 2 runs (8 atoms): 22 s (40 k-points, spin-polarised) and 33 s (180 k-points) on 4 vCPUs (Intel Xeon).", "r²SCAN+rVV10 relaxation (8 atoms, 40 k-points, 5 steps): 22 s on 4 vCPUs (Intel Xeon).", "r²SCAN+rVV10 single point with band energies (8 atoms, 40 k-points, bands at 111 k-points): 7 s on 16 vCPUs (AMD EPYC).", "r²SCAN+rVV10 single point with band energies (8 atoms, 40 k-points, bands at 10 k-points): 14 s on 4 vCPUs (Intel Xeon).", "Together these used 8.7 vCPU-minutes."]}}